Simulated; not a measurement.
{"formula": "CeHg3Se2F6", "space_group": "C2/m", "property": "spin–orbit splittings at the band edges", "method": {"name": "r²SCAN with spin–orbit coupling", "program": "dft", "known_error": "In our tests on 11 semiconductors with no atom heavier than tellurium, r²SCAN's split-off energies were typically 5% under the measured ones (in Carrier and Wei, arXiv:cond-mat/0403409), while its gaps are usually too narrow, and its spin splittings have had only one test against measurement (Sakano et al., arXiv:1205.3005)."}, "notes": ["The bands, and so the gap, were made self-consistent with spin–orbit coupling, with no atom moved.", "The crystal has an inversion, which with time reversal keeps every level twofold, so no band's spins are split.", "Coordinates of k are in the reciprocal axes of the conventional cell.", "The remaining notes are on the crystal's structure and ground state.", "The gap of a halide in r²SCAN+rVV10 is typically 25 to 35% too narrow, by our tests."], "caution": "The crystal's structure or ground state is in some doubt; see the notes after the results.", "values": {"r²SCAN_gap_without_the_coupling_eV": 1.44, "r²SCAN_gap_with_the_coupling_eV": 1.39, "valence_top_at": "zone-boundary point k = (0.5, 0.5, 0)", "conduction_bottom_at": "near k = (1, 0.33, −0.5)", "valence_spin_splitting_meV": 0, "valence_spin_splitting_coefficient_α_eV_Å": 0, "conduction_spin_splitting_meV": 0, "conduction_spin_splitting_coefficient_α_eV_Å": 0}, "structure": {"cell": {"a": 13.074, "b": 8.156, "c": 4.071, "beta": 92.66}, "sites": [["Ce", "2a", 0, 0, 0], ["Hg", "2d", 0, 0.5, 0.5], ["Hg", "4f", 0.25, 0.25, 0.5], ["Se", "4i", 0.3241, 0, 0.241], ["F", "4i", 0.0949, 0, 0.538], ["F", "8j", 0.1012, 0.2127, 1.0518]], "relaxed_in": "r²SCAN+rVV10", "starting_structure": "a calculated one from the Alexandria database"}, "ground_state": {"method": "r²SCAN+rVV10", "program": "dft", "energy_above_hull_meV_per_atom": 6, "magnetic_order": "none"}, "notes_on_the_results": {"notes": ["Without the coupling, the conduction edge at the zone-boundary point k = (0.5, 0.5, −0.5) has three levels within 217 meV. With it, the second pair of levels there lies 197 meV higher than the first, and the third 298 meV higher. The closest fit to one threefold level has a split-off energy of 169 meV. That doesn't count as a value, since they may be unrelated f levels of Ce.", "Without the coupling, the valence edge isn't a threefold level that lies clear of the other bands, so it gets no split-off energy.", "The remaining notes are on the crystal's structure and ground state.", "The crystal's relaxation moved far from the starting structure.", "The crystal's strongest bonds, judged by their lengths, formed layers before its relaxation, and now form a three-dimensional network.", "The crystal lies 6 meV per atom above another structure of this formula, one from our own calculations in space group P321."]}, "run_times": {"this_property": ["r²SCAN single point, 2 runs (12 atoms): 5 s (45 k-points) and 23 s (189 k-points) on 4 vCPUs.", "r²SCAN single point with band energies (12 atoms, 45 k-points, bands at 95 k-points): 8 s on 16 vCPUs (AMD EPYC).", "r²SCAN single point with band energies (12 atoms, 45 k-points, bands at 37 k-points): 17 s on 4 vCPUs (Intel Xeon).", "r²SCAN+SOC single point with band energies (12 atoms, 45 k-points, with a search for the band edges over many further k-points): 27 s on 16 vCPUs (Intel Xeon).", "Together these used 12 vCPU-minutes."]}}